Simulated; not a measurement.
{"formula": "C4H18Cl6Hg3N2O2S2", "space_group": "P-1", "property": "relaxed structure and formation energy", "method": {"name": "r²SCAN+rVV10", "program": "dft", "known_error": "On molecular and organic crystals with hydrogen in our tests, none with a Hubbard U, it put 14 formation energies 0.1 eV per atom below their measured enthalpies, and made volumes 5% too small, on average. Its competing phases and elements may have used any of our builds. Put on one zero, their energies agreed within 0.13 meV per atom in nine of ten, but about one magnetic run in fifty ended in another state."}, "notes": ["The values with spin–orbit coupling rest on a further run, with no atom moved. All the others leave it out.", "The hull is built from a list of measured and predicted phases of these elements, in the same method. Most of those were relaxed by a learned potential and then loosely by DFT, which in a few left the potential's cell as it was.", "The formation energy leaves out zero-point energy, which matters with so much hydrogen, and in our tests those of compounds rich in N–H bonds lay 0.06 to 0.19 eV per atom below their measured enthalpies.", "An organic compound can lie far above the hull and still keep, since its bonds change only over high barriers.", "The groups are judged by their atoms' distances, and leave out bonds to metals.", "A label such as H1 counts that element's sites, in the structure's order.", "Our list of phases has no other structure of this formula, so none was compared.", "The gap in r²SCAN+rVV10 is typically 20 to 30% too narrow, by our tests."], "values": {"formation_energy_eV_per_atom": -0.569, "energy_above_hull_meV_per_atom": 63, "cohesive_energy_eV_per_atom": 3.39, "band_gap_eV": 3.2, "gap_is_direct": false, "least_direct_gap_eV": 3.31, "density_g_per_cm3": 3.63, "volume_Å3_per_atom": 12.43, "magnetic_order": "none", "formation_energy_with_spin_orbit_eV_per_atom": -0.568, "band_gap_with_spin_orbit_eV": 3.18, "least_direct_gap_with_spin_orbit_eV": 3.28, "covalent_groups_of_non_metals_per_formula_unit": {"C2H7NS": 2, "H2O": 2}, "dimensions_of_bonding": 2, "is_polar": false, "nearest_neighbours_Å": {"H–O": 0.98, "N–H": 1.03, "H–C": 1.09, "C–S": 1.83, "H–Cl": 2.18, "Hg–Cl": 2.41, "Hg–S": 2.43}, "neighbours": {"N": "3 H (2 at 1.03 and 1 at 1.04 Å) and 1 C at 1.49 Å", "H1, H3, H4 and H7": "1 C at 1.09 Å", "H2": "1 N at 1.04 Å, facing 1 O at 1.78 Å (N–H···O 171°)", "H5": "1 N at 1.03 Å, facing 1 O at 2.24 Å (N–H···O 121°)", "H6 and H9": "1 O at 0.98 Å, facing 1 Cl at 2.18 to 2.23 Å (O–H···Cl 168 to 172°)", "H8": "1 N at 1.03 Å, facing 1 Cl at 2.21 Å (N–H···Cl 164°)", "Hg1": "2 S at 2.43 Å (180° apart) and 4 Cl (2 at 2.93 and 2 at 2.99 Å)", "Hg2": "4 Cl (1 at 2.41 and 3 at 2.76 to 2.97 Å) and 1 S at 2.44 Å [1 more Cl at 3.31 Å]", "C1": "2 H at 1.09 Å (108° apart), 1 C at 1.52 Å and 1 S at 1.83 Å (C–C–S 111°)", "C2": "2 H at 1.09 Å (108° apart), 1 N at 1.49 Å and 1 C at 1.52 Å (N–C–C 110°)", "O": "2 H at 0.98 Å (104° apart)", "S": "1 C at 1.83 Å and 2 Hg at 2.43 and 2.44 Å", "Cl1": "2 Hg at 2.41 and 2.99 Å (105° apart)", "Cl2": "2 H at 2.21 and 2.23 Å (bonded to other atoms) and 2 Hg at 2.93 and 2.97 Å (Hg–Cl–Hg 79°)", "Cl3": "1 H at 2.18 Å (bonded to another atom) and 2 Hg at 2.76 and 2.89 Å (Hg–Cl–Hg 99°)"}, "shortest_distances_of_other_pairs_Å": {"Hg–Hg": 3.73}, "lowest_mixture_of_other_formulas": [{"formula": "NH4Cl", "space_group": "P-43m", "share_of_atoms": 0.324, "formation_energy_eV_per_atom": -0.706, "structure_is_from": "the Materials Project"}, {"formula": "(H3O)Cl", "space_group": "R3m", "share_of_atoms": 0.27, "formation_energy_eV_per_atom": -0.969, "structure_is_from": "the Materials Project"}, {"formula": "Hg3S2Cl2", "space_group": "I2_13", "share_of_atoms": 0.189, "formation_energy_eV_per_atom": -0.562, "structure_is_from": "the Materials Project"}, {"formula": "CH4", "space_group": "I-43m", "share_of_atoms": 0.135, "formation_energy_eV_per_atom": -0.258, "structure_is_from": "the Materials Project"}, {"formula": "C", "share_of_atoms": 0.081}], "energy_above_that_mixture_meV_per_atom": 63}, "measured": ["Measured at 193 K: a = 6.844 Å, b = 8.723 Å, c = 8.944 Å, α = 109.96°, β = 102.52° and γ = 99.19° (Fleischer et al., Inorganic Chemistry, 2006; COD 4332529). The relaxed volume is 2.9% smaller. In the measured cell, the relaxed fractional coordinates put every atom but H within 0.13 Å of its measured place, and every H within 0.57 Å. A measured place of H is often rough, above all where it was found with X-rays, which hardly see H and put it too near the atom that it is bonded to.", "Measured: volume 12.81 Å³/atom (193 K, diffraction)."], "structure": {"cell": {"a": 6.81, "b": 8.608, "c": 8.865, "alpha": 110.48, "beta": 102.06, "gamma": 99.38}, "sites": [["N", "2i", 0.1586, 0.6995, 0.462], ["H", "2i", -0.009, 0.6675, 0.1094], ["H", "2i", 0.0222, 0.668, 0.4928], ["H", "2i", 0.1305, 0.9387, 0.4697], ["H", "2i", 0.1701, 0.3378, 0.7591], ["H", "2i", 0.1865, 0.5883, 0.3883], ["H", "2i", 0.2714, 0.3005, 0.3974], ["H", "2i", 0.2871, 0.8487, 0.3459], ["H", "2i", 0.2822, 0.7547, 0.5704], ["H", "2i", 0.3453, 0.4162, 0.5861], ["Hg", "1a", 0, 0, 0], ["Hg", "2i", 0.5024, 0.2509, 0.0009], ["C", "2i", 0.045, 0.2563, 0.7778], ["C", "2i", 0.1431, 0.8206, 0.3773], ["O", "2i", 0.2314, 0.3844, 0.4843], ["S", "2i", 0.1571, 0.0879, 0.811], ["Cl", "2i", 0.1348, 0.6812, 0.849], ["Cl", "2i", 0.4098, 0.1058, 0.2443], ["Cl", "2i", 0.4135, 0.5477, 0.1905]], "relaxed_in": "r²SCAN+rVV10", "before_relaxation": {"source": "a measured one from the Crystallography Open Database", "space_group": "P-1", "cell": {"a": 6.844, "b": 8.723, "c": 8.944, "alpha": 109.96, "beta": 102.52, "gamma": 99.19}, "sites": [["N", "2i", 0.165, 0.6976, 0.4547], ["H", "2i", 0.0057, 0.6847, 0.1229], ["H", "2i", 0.063, 0.7244, 0.517], ["H", "2i", 0.1127, 0.9217, 0.4566], ["H", "2i", 0.1486, 0.3419, 0.7712], ["H", "2i", 0.1704, 0.5974, 0.3884], ["H", "2i", 0.2622, 0.3273, 0.3953], ["H", "2i", 0.2665, 0.8579, 0.351], ["H", "2i", 0.2922, 0.7434, 0.5329], ["H", "2i", 0.3439, 0.4754, 0.5742], ["Hg", "1a", 0, 0, 0], ["Hg", "2i", 0.4976, 0.2572, 0.0138], ["C", "2i", 0.0433, 0.2572, 0.7817], ["C", "2i", 0.1383, 0.8212, 0.3774], ["O", "2i", 0.2261, 0.3838, 0.4881], ["S", "2i", 0.1601, 0.0931, 0.8196], ["Cl", "2i", 0.1411, 0.6865, 0.8516], ["Cl", "2i", 0.4065, 0.1085, 0.2454], ["Cl", "2i", 0.4139, 0.5476, 0.1866]]}}, "notes_on_the_results": {"notes": ["DFT reaches this structure both by itself and after a learned potential has taken the relaxation's first steps. No distortion of lower symmetry was looked for, except any that an order of spins or orbitals brings, so the crystal may be unstable against one.", "Through its 2 S and 4 Cl, Hg1 shares edges with 2 Hg, and corners with 2 Hg (Hg–Cl–Hg 105°). Through its 1 S and 4 Cl, Hg2 shares edges with 2 Hg, and a corner with 1 Hg (Hg–Cl–Hg 105°). That count leaves out N, C and O.", "The strongest bonds, judged by their lengths, form layers and separate H₂O groups, and the shortest contact between those is H–O at 1.78 Å. Between atoms other than H it is N–O at 2.82 Å.", "The formation energy is relative to N₂ molecules, H₂ molecules, solid Hg, graphite, O₂ molecules, orthorhombic S₈ and Cl₂ molecules.", "The relaxed crystal is itself among the listed phases, and the Materials Project or the COD lists a sample in its space group.", "No moments survive from a start with parallel spins.", "The band gap is indirect, from the zone-boundary point k = (0, 0, 0.5) to Γ. The least direct gap lies at Γ. Here k is in the reciprocal axes of the conventional cell."]}, "run_times": {"relaxation_and_ground_state": ["The learned potential PET-MAD, first guess at the structure, which DFT may not use (37 atoms): 15 s on 4 vCPUs (Intel Xeon).", "r²SCAN+rVV10 single point, 3 runs (37 atoms): from 9 s (18 k-points) to 18 s (36 k-points, spin-polarised) on 16 vCPUs (AMD EPYC), summing to 43 s.", "r²SCAN+rVV10 relaxation, 3 runs (37 atoms): from 19 s (18 k-points, 9 steps) to 39 s (36 k-points, 11 steps) on 16 vCPUs (AMD EPYC), summing to 84 s.", "r²SCAN+rVV10 single point with band energies, 2 runs (37 atoms, 36 k-points): 14 s (bands at 38 k-points) and 22 s (bands at 92 k-points) on 16 vCPUs (AMD EPYC).", "r²SCAN+rVV10+SOC single point with band energies (37 atoms, 18 k-points, bands at 13 k-points): 20 s on 16 vCPUs (AMD EPYC).", "Together these used 50 vCPU-minutes."]}}